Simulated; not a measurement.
{"formula": "V2Rh5Ir", "space_group": "Amm2", "property": "electric field gradients and quadrupole couplings", "method": {"name": "r²SCAN", "program": "dft", "known_error": "These runs use's own PAW data, which differ from the ground state's."}, "notes": ["The gradients are for atoms at rest. Vzz is the tensor's principal value of largest size. A coupling is the size of eQVzz/h, for the isotope's tabulated quadrupole moment Q (Stone, IAEA, INDC(NDS)-0833, 2021). A site's number counts its element's sites in the structure's order.", "Spin–orbit coupling is left out, which can move the gradients at and beside Ir. In our tests it moved some heavy elements' by next to nothing, and Bi's in Bi₂Se₃ by over half."], "caution": "Some of these results are doubtful; see the notes after them.", "values": {"sites": {"V1": {"Vzz_1e21_V_per_m2": -2.03, "asymmetry": 0.49, "isotope": "51V", "quadrupole_coupling_size_MHz": 2.55, "highest_NQR_line_MHz": 0.532}, "V2": {"Vzz_1e21_V_per_m2": 1.12, "asymmetry": 0.74, "isotope": "51V", "quadrupole_coupling_size_MHz": 1.41, "highest_NQR_line_MHz": 0.285}, "Rh1": {"Vzz_1e21_V_per_m2": 2.67, "asymmetry": 0.96}, "Rh2": {"Vzz_1e21_V_per_m2": -3.06, "asymmetry": 0.62}, "Rh3": {"Vzz_1e21_V_per_m2": 2.75, "asymmetry": 0.35}, "Ir": {"Vzz_1e21_V_per_m2": 6.93, "asymmetry": 0.92, "Vzz_axis": "along b (towards a neighbouring V)", "isotope": "191Ir", "quadrupole_coupling_size_MHz": 137, "highest_NQR_line_MHz": 77.3}}}, "structure": {"cell": {"a": 4.289, "b": 5.375, "c": 9.349}, "sites": [["V", "2a", 0, 0, 0], ["V", "2b", 0.5, 0, 0.3357], ["Rh", "2a", 0, 0, 0.5], ["Rh", "4d", 0, 0.2482, 0.2511], ["Rh", "4e", 0.5, 0.2493, 0.0844], ["Ir", "2b", 0.5, 0, 0.8355]], "relaxed_in": "r²SCAN", "starting_structure": "a calculated one from the Open Quantum Materials Database"}, "ground_state": {"method": "r²SCAN", "program": "dft", "energy_above_hull_meV_per_atom": 0, "magnetic_order": "none"}, "notes_on_the_results": {"notes": ["By Löwdin's projections in the DFT code, Ir's d orbitals hold 7.88 electrons, and dxy + dx²−y² − (dxz + dyz)/2 − dz² is 0.00, with z along the axis of Vzz. These counts move charge from anions to cations, so they compare only between sites with like neighbours, and to about 0.03 electron. A positive imbalance makes Vzz more positive, but uneven p orbitals, which aren't counted, often outweigh it.", "The gradient at Ir is less sure than the known error says.", "At V1, V2, Rh1, Rh2 and Rh3, a coarser mesh of k-points may change the gradient by up to a quarter, or by 0.04 × 10²¹ V/m² where it is small.", "Where the asymmetry is near 1, Vzz's sign and axis say little."]}, "run_times": {"this_property": ["r²SCAN single point with electric field gradients (8 atoms, 3,510 k-points): 86 s on 4 vCPUs (Intel Xeon).", "r²SCAN single point with electric field gradients on a coarser k-mesh as a check (8 atoms, 1,728 k-points): 56 s on 4 vCPUs (Intel Xeon).", "r²SCAN single point (8 atoms, 864 k-points): 68 s on 4 vCPUs (AMD EPYC).", "Together these used 14 vCPU-minutes."]}}